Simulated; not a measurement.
{"formula": "NaTiF4", "space_group": "Pbcn", "property": "band gap", "method": {"name": "HSE06, without phonons or spin–orbit coupling", "program": "dft", "known_error": "In our tests on 44 magnetic insulators of 3d metals, HSE06 missed the measured gap, mostly an edge of absorption, by 0.7 eV on average, and was usually too wide."}, "notes": ["HSE06's band edges were sought on its k-mesh, at points where the ground state's bands lie at or near their edges, and where its own levels pointed to a narrower gap. So a place that symmetry doesn't fix is usually taken from those bands, and is only rough.", "Excitations within a partly filled d shell can absorb light far below this gap.", "Coordinates of k are in the reciprocal axes of the conventional cell.", "The remaining notes are on the crystal's structure and ground state.", "r²SCAN+U can choose the wrong magnetic order, or give one to a crystal that really has none.", "A U can give moments to a compound with one d electron that really has none, as it does the metal SrVO₃, and VO₂, whose ions really pair."], "structure": {"cell": {"a": 4.961, "b": 5.801, "c": 11.009}, "sites": [["Na", "4a", 0, 0, 0], ["Ti", "4c", 0, 0.3334, 0.25], ["F", "8d", 0.1794, 0.3097, 0.0991], ["F", "8d", 0.2447, 0.0757, 0.3159]], "relaxed_in": "r²SCAN+U (U = 1.4 eV on Ti)", "starting_structure": "a measured one from the Crystallography Open Database"}, "values": {"band_gap_eV": 3.57, "gap_type": "indirect", "valence_top_at": "zone-boundary point k = (0, 0.5, 0)", "conduction_bottom_at": "Γ", "least_direct_gap_eV": 3.64, "least_direct_gap_at": "near k = (0.44, 0.5, 0)", "sizes_of_the_largest_moments_within_atomic_spheres_μB": {"Ti": 0.7}}, "ground_state": {"method": "r²SCAN+U", "program": "dft", "energy_above_hull_meV_per_atom": 0, "band_gap_eV": 2.29, "magnetic_order": "antiferromagnetic"}, "run_times": {"this_property": ["HSE06 single point with band energies (24 atoms, 30 k-points, bands at 8 k-points, spin-polarised): 3.9 min on 16 vCPUs (AMD EPYC)."]}}